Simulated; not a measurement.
{"material": "amorphous Si₀.₆Sc₀.₄O₁.₈ on Si", "family": "amorphous insulators on silicon, germanium and other cubic channels", "design": {"channel": "Si", "host": "Si", "guest": "Sc", "share": 0.4, "nitrogen": 0}, "what": "one cell of amorphous Si₀.₆Sc₀.₄O₁.₈", "formula": "Sc16O72Si24", "method": "Quenched from the melt with the learned potential PET-MAD, which also gave the vibrations, and relaxed with its cell in r²SCAN (our DFT code). The gap with vibrations is from one snapshot, so its difference from the gap at rest is noisy. A gap is at Γ. It passes over one filled level for every 20 anions, and up to as many empty ones that are spread over fewer than ten atoms. The optical permittivity is from r²SCAN in VASP.", "check_against_measurements": {"summary": "This method failed its check, against internal photoemission from one group on 12 channels and photoemission from seven groups on silicon. Between channels, a change in the insulator's conduction edge over the channel's valence edge was 0.68 eV off (root mean square), where 0.5 was allowed and predicting no change gives 0.70. A change of insulator was 0.69 eV off for electrons, against 0.64, and 0.87 for holes, against 0.92. Without silica, both were about twice as far off as predicting no change. Against internal photoemission, the conduction edges of insulators other than silica lay 0.5 eV too low on silicon, on average, and 0.5 eV too high on germanium. Barriers for holes were 0.7 eV too high on average, and Al₂O₃'s and HfO₂'s on silicon 0.9 to 2.3 eV too high. Nine of the alloy channels weren't compared, SiGe among them. The channel's gap, which the barrier for electrons subtracts, is unchecked, as are the density, the permittivity and the bonds.", "properties": {}}, "caveats": ["By our own rule, a cell is partly crystallised if its cations' strongest Bragg peak is over half a perfect crystal's. Glassy ones have 0.15 to 0.4 of it, and some lie between.", "The hybrid's gaps of these glasses can miss those of real films by about 2 eV either way. Silica's is 9.9 eV against a measured 8.9 (Afanas'ev and Stesmans, 2000)."], "quench_ps": 14.4, "partly_crystallised": false, "density_g_cm3": 2.655, "optical_permittivity_zz": 2.722, "gap_ev": {"r2scan": 4.916, "hse06": 6.346, "dielectric_dependent_pbe0": 8.415, "dielectric_dependent_pbe0_with_vibrations": 8.061}, "cations": {"Sc": {"anions_around": 5.562, "median_bond_angstrom": 2.118}, "Si": {"anions_around": 4.042, "median_bond_angstrom": 1.626}}, "largest_force_left_ev_angstrom": 0.054, "structure_from_learned_potential": {"lattice_angstrom": [[11.671, 0.0, 0.0], [0.0, 11.671, 0.0], [0.0, 0.0, 11.671]], "sites_fractional": [["Si", 0.0049, 0.4988, 0.8714], ["Sc", 0.0463, 0.2126, 0.1436], ["O", 0.3223, 0.3745, 0.3546], ["Si", 0.6814, 0.6073, 0.5817], ["O", 0.0079, 0.6131, 0.7929], ["O", 0.3935, 0.5573, 0.7164], ["Si", 0.3388, 0.1148, 0.7239], ["Si", 0.0538, 0.906, 0.386], ["Si", 0.8886, 0.2967, 0.9165], ["O", 0.6427, 0.977, 0.9195], ["Si", 0.1563, 0.666, 0.3076], ["O", 0.8428, 0.9143, 0.0873], ["O", 0.2417, 0.8917, 0.0065], ["O", 0.5872, 0.565, 0.2863], ["O", 0.3067, 0.1684, 0.3648], ["O", 0.2947, 0.6637, 0.2701], ["O", 0.442, 0.0249, 0.0792], ["O", 0.0213, 0.9006, 0.5176], ["O", 0.4607, 0.7441, 0.1133], ["Si", 0.4226, 0.6252, 0.6028], ["O", 0.7722, 0.9571, 0.5049], ["O", 0.3651, 0.3277, 0.9284], ["O", 0.1563, 0.6492, 0.6284], ["Si", 0.3951, 0.2644, 0.285], ["O", 0.8856, 0.6751, 0.1206], ["Si", 0.1021, 0.7056, 0.7438], ["O", 0.0651, 0.7509, 0.0107], ["O", 0.6318, 0.4273, 0.124], ["O", 0.0334, 0.2409, 0.3111], ["O", 0.206, 0.7316, 0.8351], ["O", 0.7537, 0.8905, 0.7174], ["Si", 0.3555, 0.6592, 0.1399], ["Si", 0.8152, 0.0768, 0.5618], ["Sc", 0.3476, 0.1702, 0.998], ["O", 0.0824, 0.2104, 0.5367], ["O", 0.493, 0.1571, 0.2674], ["Si", 0.1963, 0.7654, 0.9686], ["Si", 0.9373, 0.9688, 0.1687], ["O", 0.7273, 0.5847, 0.9903], ["Sc", 0.5829, 0.2617, 0.6238], ["Sc", 0.7754, 0.0642, 0.0178], ["Si", 0.2846, 0.0285, 0.3468], ["O", 0.5882, 0.3615, 0.7638], ["O", 0.1353, 0.5812, 0.4141], ["O", 0.0851, 0.6187, 0.2006], ["O", 0.1525, 0.0118, 0.4001], ["Sc", 0.1157, 0.2947, 0.7042], ["O", 0.9146, 0.1055, 0.1425], ["O", 0.9453, 0.9374, 0.3052], ["Si", 0.0146, 0.6441, 0.0847], ["Sc", 0.4222, 0.5155, 0.3441], ["O", 0.5771, 0.9138, 0.6115], ["O", 0.1216, 0.7952, 0.3376], ["O", 0.4445, 0.3149, 0.5484], ["Sc", 0.4353, 0.4241, 0.8082], ["Sc", 0.6219, 0.015, 0.7541], ["O", 0.9216, 0.0527, 0.6555], ["Sc", 0.1034, 0.0286, 0.5907], ["Si", 0.9823, 0.2429, 0.4381], ["O", 0.9868, 0.2941, 0.012], ["Sc", 0.2902, 0.2951, 0.5073], ["O", 0.8368, 0.7558, 0.9108], ["O", 0.2804, 0.2387, 0.6884], ["O", 0.0984, 0.1119, 0.7536], ["O", 0.7157, 0.7381, 0.5461], ["O", 0.3977, 0.7591, 0.6055], ["O", 0.186, 0.1177, 0.0652], ["O", 0.9345, 0.2434, 0.7898], ["O", 0.0258, 0.5324, 0.0041], ["O", 0.7041, 0.3189, 0.5278], ["Si", 0.9632, 0.1078, 0.7793], ["Sc", 0.5655, 0.899, 0.0575], ["O", 0.7764, 0.2273, 0.9496], ["O", 0.7495, 0.3994, 0.3229], ["O", 0.4114, 0.5314, 0.1511], ["O", 0.331, 0.0852, 0.8557], ["O", 0.3459, 0.2809, 0.1554], ["Si", 0.1955, 0.9835, 0.1023], ["O", 0.2781, 0.0183, 0.6368], ["Sc", 0.4107, 0.919, 0.5712], ["Sc", 0.5847, 0.6023, 0.0935], ["O", 0.5306, 0.2167, 0.0466], ["Sc", 0.6853, 0.4877, 0.8513], ["O", 0.4771, 0.1059, 0.6892], ["Sc", 0.4672, 0.3781, 0.0605], ["O", 0.1793, 0.4219, 0.5773], ["O", 0.0963, 0.4108, 0.8202], ["O", 0.3753, 0.9534, 0.4147], ["O", 0.6726, 0.7619, 0.0857], ["Si", 0.7867, 0.7072, 0.0267], ["O", 0.0685, 0.9423, 0.1319], ["O", 0.0365, 0.8254, 0.7307], ["Si", 0.7066, 0.8668, 0.5882], ["O", 0.5141, 0.3643, 0.3011], ["O", 0.6477, 0.0371, 0.1418], ["O", 0.7122, 0.1226, 0.6459], ["O", 0.9216, 0.3659, 0.4677], ["Si", 0.6318, 0.4338, 0.2612], ["O", 0.878, 0.1493, 0.4626], ["O", 0.692, 0.5849, 0.7168], ["Sc", 0.8938, 0.8658, 0.811], ["O", 0.9078, 0.0298, 0.8779], ["O", 0.5457, 0.5907, 0.5415], ["Si", 0.7862, 0.4018, 0.4591], ["O", 0.8737, 0.4335, 0.8717], ["O", 0.7689, 0.5315, 0.5061], ["O", 0.2719, 0.9799, 0.2183], ["Si", 0.532, 0.1152, 0.1412], ["O", 0.2645, 0.6666, 0.0382], ["O", 0.525, 0.5027, 0.9375], ["Si", 0.1946, 0.5531, 0.5368], ["O", 0.3331, 0.5717, 0.5014]]}, "structure_after_r2scan": {"lattice_angstrom": [[11.744, 0.033, -0.092], [0.033, 11.703, -0.067], [-0.092, -0.067, 11.582]], "sites_fractional": [["Si", 0.0018, 0.4964, 0.8691], ["Sc", 0.0451, 0.2116, 0.1442], ["O", 0.3288, 0.3752, 0.3576], ["Si", 0.6773, 0.6076, 0.5803], ["O", 0.004, 0.6082, 0.7884], ["O", 0.3967, 0.5586, 0.7187], ["Si", 0.3414, 0.1138, 0.7239], ["Si", 0.0583, 0.9065, 0.3848], ["Si", 0.8867, 0.2957, 0.9151], ["O", 0.6425, 0.9776, 0.9202], ["Si", 0.159, 0.6659, 0.307], ["O", 0.844, 0.9156, 0.083], ["O", 0.2381, 0.893, 0.0014], ["O", 0.5897, 0.5643, 0.2906], ["O", 0.3078, 0.1698, 0.3641], ["O", 0.2968, 0.6641, 0.2724], ["O", 0.4439, 0.0267, 0.081], ["O", 0.0272, 0.9022, 0.5172], ["O", 0.4619, 0.7451, 0.1171], ["Si", 0.4218, 0.6231, 0.603], ["O", 0.7715, 0.9544, 0.5032], ["O", 0.3703, 0.3268, 0.9269], ["O", 0.1527, 0.6462, 0.6268], ["Si", 0.3964, 0.2653, 0.2854], ["O", 0.8871, 0.6798, 0.1205], ["Si", 0.0966, 0.701, 0.7424], ["O", 0.064, 0.7516, 0.0088], ["O", 0.6336, 0.4295, 0.1236], ["O", 0.0295, 0.2392, 0.3136], ["O", 0.2019, 0.7263, 0.8341], ["O", 0.7524, 0.8912, 0.7166], ["Si", 0.3574, 0.6613, 0.1421], ["Si", 0.8146, 0.0745, 0.5609], ["Sc", 0.3485, 0.1718, 0.9991], ["O", 0.0762, 0.207, 0.5395], ["O", 0.494, 0.1583, 0.2709], ["Si", 0.1943, 0.7651, 0.9675], ["Si", 0.9384, 0.9695, 0.1665], ["O", 0.7283, 0.5843, 0.9941], ["Sc", 0.5866, 0.2626, 0.6278], ["Sc", 0.7739, 0.0667, 0.0188], ["Si", 0.2848, 0.0306, 0.3449], ["O", 0.5926, 0.3618, 0.769], ["O", 0.1361, 0.5791, 0.4106], ["O", 0.0876, 0.6203, 0.1978], ["O", 0.1549, 0.0131, 0.3982], ["Sc", 0.115, 0.2916, 0.7034], ["O", 0.9139, 0.1059, 0.1428], ["O", 0.9493, 0.9363, 0.3029], ["Si", 0.014, 0.6462, 0.0828], ["Sc", 0.427, 0.517, 0.3461], ["O", 0.5765, 0.9167, 0.6083], ["O", 0.1266, 0.7954, 0.3382], ["O", 0.4462, 0.3219, 0.5604], ["Sc", 0.4388, 0.4234, 0.8076], ["Sc", 0.623, 0.016, 0.7537], ["O", 0.922, 0.0509, 0.6538], ["Sc", 0.1062, 0.0305, 0.5917], ["Si", 0.9772, 0.2408, 0.4402], ["O", 0.985, 0.2936, 0.0123], ["Sc", 0.2954, 0.2977, 0.5106], ["O", 0.8324, 0.7516, 0.9075], ["O", 0.2782, 0.2342, 0.686], ["O", 0.0975, 0.1105, 0.7564], ["O", 0.7081, 0.7379, 0.5433], ["O", 0.3992, 0.7572, 0.6039], ["O", 0.185, 0.1198, 0.0619], ["O", 0.9318, 0.2411, 0.7885], ["O", 0.0226, 0.5336, 0.0022], ["O", 0.7035, 0.3219, 0.5316], ["Si", 0.9627, 0.1062, 0.7794], ["Sc", 0.5669, 0.9006, 0.0587], ["O", 0.7756, 0.2275, 0.9484], ["O", 0.7495, 0.3953, 0.3246], ["O", 0.4137, 0.5338, 0.1523], ["O", 0.3333, 0.0842, 0.856], ["O", 0.3466, 0.2818, 0.1548], ["Si", 0.194, 0.9861, 0.0977], ["O", 0.2812, 0.0163, 0.6361], ["Sc", 0.4105, 0.9164, 0.5683], ["Sc", 0.5857, 0.6036, 0.0931], ["O", 0.5333, 0.2174, 0.0512], ["Sc", 0.6854, 0.4898, 0.8516], ["O", 0.4787, 0.109, 0.691], ["Sc", 0.4694, 0.379, 0.0628], ["O", 0.1795, 0.4199, 0.5761], ["O", 0.0934, 0.4075, 0.8205], ["O", 0.3768, 0.955, 0.4113], ["O", 0.6726, 0.7638, 0.084], ["Si", 0.7862, 0.7084, 0.0264], ["O", 0.0684, 0.9461, 0.1282], ["O", 0.0299, 0.8202, 0.7313], ["Si", 0.7044, 0.8669, 0.586], ["O", 0.5158, 0.3657, 0.2972], ["O", 0.6492, 0.0375, 0.145], ["O", 0.713, 0.1214, 0.6453], ["O", 0.9195, 0.3645, 0.4738], ["Si", 0.6336, 0.434, 0.2617], ["O", 0.873, 0.1485, 0.4614], ["O", 0.6871, 0.5879, 0.7167], ["Sc", 0.8923, 0.8646, 0.8143], ["O", 0.9074, 0.0304, 0.878], ["O", 0.5422, 0.5873, 0.538], ["Si", 0.7853, 0.4018, 0.4623], ["O", 0.8719, 0.4316, 0.8694], ["O", 0.7671, 0.5323, 0.5071], ["O", 0.2715, 0.9827, 0.2145], ["Si", 0.5341, 0.1159, 0.1446], ["O", 0.2649, 0.6703, 0.0403], ["O", 0.5253, 0.5046, 0.9391], ["Si", 0.1934, 0.5504, 0.5354], ["O", 0.3311, 0.5684, 0.503]]}, "run_times": ["r²SCAN and HSE06 on the channel's crystal in our DFT code (8 atoms): 26 s on 16 vCPUs (Intel Xeon).", "melt, quench and vibrations of the glass with PET-MAD, 6 runs (112 atoms): 978 to 3,005 s each on 4 vCPUs (AMD EPYC, Intel Xeon).", "r²SCAN relaxation of the glass in our DFT code, 6 runs (112 atoms): 117 to 459 s each on 16 vCPUs (AMD EPYC).", "levels of the glass in our DFT code, once with HSE06 and twice with dielectric-dependent PBE0, 6 runs (112 atoms): 226 to 379 s each on 16 vCPUs (AMD EPYC, Intel Xeon).", "melt and quench of the insulator on the channel with PET-MAD, 10 runs (230 atoms): 698 to 2,153 s each on 16 vCPUs (AMD EPYC, Intel Xeon).", "r²SCAN relaxation of the stack in our DFT code, 10 runs (230 atoms): 158 to 344 s each on 16 vCPUs (AMD EPYC, Intel Xeon)."]}